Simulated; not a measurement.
{"formula": "ErFe6Sn6", "space_group": "Cmcm", "property": "Bader charges", "method": {"name": "r²SCAN, with Bader's analysis of the density", "program": "our DFT code", "known_error": "In our tests on ten compounds of lanthanides with 4f in the core, our DFT code's charge on the lanthanide was 0.03 to 0.08 e higher than VASP's, and no other element's differed by more."}, "notes": ["Sites are numbered by element in the order of the structure's list, and are given only where an element's atoms differ by 0.05 e or more.", "A Bader charge is not an oxidation state: in a salt it's usually smaller, and in an alloy it also counts how the atoms share the space.", "Our own script averages the atoms' charges, and gives any maximum of the density on a bond between two like atoms of a non-metal or metalloid to those atoms.", "Electrons between the atoms, as in an electride, count as an atom's unless the density has a maximum there.", "The values leave out spin–orbit coupling.", "The remaining notes are on the crystal's structure and ground state.", "Er is calculated as trivalent, with its 4f electrons held in the core, so their moment and levels are left out. Its PAW file is pslibrary's, regenerated with an added f projector that was set by agreement with VASP.", "r²SCAN puts the magnetic metals Cr, Fe and Co too low in energy beside many of their compounds, so one that has been made can seem unstable, most of all where that element is among its competing phases. r²SCAN puts grey tin, the reference for Sn, about 0.1 eV per atom too far below white tin, the metal (against the real difference in Mehl et al., arXiv:2010.07168). So a metal's formation energy can be about 0.1 eV too high for each Sn atom, as our fit to measured intermetallics also finds, with a wide scatter. That changes its energy above the hull only where elemental Sn is a competing phase.", "r²SCAN can give a metal moments that are too large, or that the real one lacks, and can choose the wrong order."], "values": {"mean_charges_e": {"Er": 1.45, "Fe": 0.01, "Sn": -0.25}, "charges_of_unlike_sites_e": {"Sn1": -0.5, "Sn2": -0.34, "Sn3": 0.01, "Sn4": 0.0, "Sn5": 0.02, "Sn6": -0.15, "Sn7": -0.49, "Sn8": -0.5, "Sn9": -0.27, "Sn10": -0.26}, "mean_basin_volumes_Å3": {"Er": 15.9, "Fe": 13.6, "Sn": 21.4}}, "structure": {"cell": {"a": 8.945, "b": 37.392, "c": 5.409}, "sites": [["Er", "4c", 0, 0.063, 0.25], ["Er", "4c", 0, 0.8103, 0.25], ["Fe", "8d", 0.25, 0.25, 0], ["Fe", "8e", 0.2467, 0, 0], ["Fe", "8g", 0.2472, 0.1876, 0.25], ["Fe", "8g", 0.2463, 0.9373, 0.25], ["Fe", "16h", 0.2467, 0.125, 0.001], ["Sn", "4c", 0, 0.1468, 0.25], ["Sn", "4c", 0, 0.2304, 0.25], ["Sn", "4c", 0, 0.3961, 0.25], ["Sn", "4c", 0, 0.4792, 0.25], ["Sn", "4c", 0, 0.6447, 0.25], ["Sn", "4c", 0, 0.7272, 0.25], ["Sn", "4c", 0, 0.895, 0.25], ["Sn", "4c", 0, 0.9791, 0.25], ["Sn", "8g", 0.1644, 0.3129, 0.25], ["Sn", "8g", 0.1647, 0.5623, 0.25]], "relaxed_in": "r²SCAN", "starting_structure": "a measured one from the Crystallography Open Database"}, "ground_state": {"method": "r²SCAN", "program": "our DFT code", "energy_above_hull_meV_per_atom": 62, "magnetic_order_without_4f_moments": "antiferromagnetic"}, "run_times": {"this_property": ["Our DFT code, r²SCAN single point with Bader charges (104 atoms, 48 k-points, spin-polarised): 27 min on 32 vCPUs (Intel Xeon)."]}}